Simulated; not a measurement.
{"formula": "NdVO3", "space_group": "P-1", "property": "Bader charges", "method": {"name": "r²SCAN+U (U = 1 eV on V), with Bader's analysis of the density", "program": "our DFT code", "known_error": "In our tests on ten compounds of lanthanides with 4f in the core, our DFT code's charge on the lanthanide was 0.03 to 0.08 e higher than VASP's, and no other element's differed by more."}, "notes": ["A Bader charge is not an oxidation state: in a salt it's usually smaller, and in an alloy it also counts how the atoms share the space.", "Our own script averages the atoms' charges, and gives any maximum of the density on a bond between two like atoms of a non-metal or metalloid to those atoms.", "The remaining notes are on the crystal's structure and ground state.", "Nd is calculated as trivalent, with its 4f electrons held in the core, so their moment and levels are left out. Its PAW file is pslibrary's, regenerated with an added f projector that was set by agreement with VASP.", "In our tests on oxides, the gap in r²SCAN with a U missed measured ones by 0.5 eV on average, and was about as often too wide as too narrow.", "r²SCAN+U can choose the wrong magnetic order, or give one to a crystal that really has none.", "With a U, an order of the d orbitals can distort a crystal far more than it really does."], "caution": "The crystal's structure or ground state is in some doubt; see the notes after the results.", "values": {"mean_charges_e": {"Nd": 2.2, "V": 1.92, "O": -1.37}, "mean_basin_volumes_Å3": {"Nd": 15.8, "V": 7.6, "O": 12.0}}, "structure": {"cell": {"a": 5.445, "b": 5.587, "c": 7.827, "alpha": 89.75, "beta": 89.77, "gamma": 88.69}, "sites": [["Nd", "2i", 0.0072, 0.5504, 0.2501], ["Nd", "2i", 0.484, 0.0532, 0.2497], ["V", "1a", 0, 0, 0], ["V", "1b", 0, 0, 0.5], ["V", "1e", 0.5, 0.5, 0], ["V", "1h", 0.5, 0.5, 0.5], ["O", "2i", 0.0886, 0.023, 0.7545], ["O", "2i", 0.2009, 0.2878, 0.4537], ["O", "2i", 0.2104, 0.2978, 0.046], ["O", "2i", 0.2936, 0.792, 0.4543], ["O", "2i", 0.2941, 0.793, 0.0449], ["O", "2i", 0.4145, 0.5246, 0.7453]], "relaxed_in": "r²SCAN+U (U = 1 eV on V)", "starting_structure": "a calculated one from the Materials Project"}, "ground_state": {"method": "r²SCAN+U", "program": "our DFT code", "energy_above_hull_meV_per_atom": 0, "magnetic_order_without_4f_moments": "antiferromagnetic"}, "notes_on_the_results": {"notes": ["The remaining notes are on the crystal's structure and ground state.", "The crystal's structure is within 0.1 Å of space group P2_1/m.", "The crystal's relaxation began in space group Pnma with 20 atoms in the primitive cell, and didn't keep that symmetry.", "Against the structure on which the magnetic orders were first compared, the lowest one's relaxation strains the crystal by up to 2.0% and shifts atoms by up to 0.05 Å."]}, "run_times": {"this_property": ["Our DFT code, r²SCAN+U single point with Bader charges (40 atoms, 90 k-points, spin-polarised): 1.7 min on 16 vCPUs (AMD EPYC)."]}}